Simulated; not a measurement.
{"formula": "NiRh3Ir3", "space_group": "P6_3/m", "property": "magnetocrystalline anisotropy and orbital moments", "method": {"name": "r²SCAN with spin–orbit coupling, in the projected form, by second variation, summed by tetrahedra, without the spins' canting", "program": "dft", "known_error": "On 20 ferromagnetic metals in our tests, given their measured structures and orders, it had the measured easy direction for 16 and the anisotropy constant within a factor of two for 10, but another order can reverse its sign. r²SCAN has no unique form for spins that can tilt. On 60 random magnets with small cells, in the DFT code but with smearing, older PAW data and coarser k-meshes, the spin–orbit part in its multicollinear form, which we trust less, differed from the projected form's by a median of 21%, and had the other sign for 6."}, "notes": ["The anisotropy field is 2K/M, the magnetic hardness is √(K/μ₀M²), and the bound on the energy product is for a coercivity as large as that field.", "With so heavy an element, second variation can be a third off a self-consistent result.", "The anisotropy is for 0 K, and includes the dipolar energy. We haven't tested the orbital moments against measurements.", "The remaining notes are on the crystal's structure and ground state.", "r²SCAN can give a metal moments that are too large, or that the real one lacks, and can choose the wrong order."], "structure": {"cell": {"a": 7.107, "c": 4.347}, "sites": [["Ni", "2c", "1/3", "2/3", 0.25], ["Rh", "6h", 0.0522, 0.2415, 0.25], ["Ir", "6h", 0.483, 0.3858, 0.25]], "relaxed_in": "r²SCAN", "starting_structure": "a calculated one from the Alexandria database"}, "values": {"anisotropy_constant_MJ_per_m3": 2.79, "anisotropy_energy_meV_per_magnetic_atom": 1.7, "easy_axis": "c", "direction_is_clear_of_the_k_point_error": true, "anisotropy_field_T": 28, "magnetic_hardness_parameter": 7.6, "bound_on_the_energy_product_kJ_per_m3": 12, "spin_magnetisation_T": 0.25, "orbital_moments_μB": {"spins along c": {"Ni": 0.01, "Rh": 0.013, "Ir": 0.023}, "spins along a": {"Ni": -0.015, "Rh": 0.013, "Ir": 0.03}}}, "ground_state": {"method": "r²SCAN", "program": "dft", "energy_above_hull_meV_per_atom": 78, "magnetic_order": "ferromagnetic"}, "notes_on_the_results": {"notes": ["Spin–orbit coupling is added to the collinear state by second variation. In r²SCAN the spin moments within atomic spheres are Ni 0.71, Rh 0.21, Ir 0.24 μB.", "The easy axis is c. Spins at right angles to it, along a, cost 1.65 meV per magnetic atom more, so K = 2.79 MJ/m³, to within about 0.13 from the k-points and how they are summed.", "In meV per magnetic atom, the energy along a less that along c is made of +1.52 from spin–orbit coupling in second variation with smearing, +0.13 from removing the smearing and +0.00 from the dipolar fields between the atoms (without a sample's shape). Half the change in each element's spin–orbit energy is Ni +0.33, Rh −0.03, Ir +1.20. That splits what two elements cause together equally between them, and would add up to the first part if second order were exact.", "Orbital moments are means over a site's atoms, projected on orthogonalised (Löwdin) atomic orbitals, in second variation, and positive where parallel to the atom's spin.", "The dipolar part is summed over the spin density of the run without spin–orbit coupling. It leaves out each atom's field on itself, taking an atom to be all the points that lie nearest to it.", "In its projected form, r²SCAN sees the spin density only along the direction that is being tested, so a tilt of the spins away from that direction has no exchange field. Symmetry lets the spins cant when they lie along some of these directions. The projected form leaves out the energy of that canting, which can exceed the whole anisotropy, and reverse its sign.", "The finest k-mesh has 1,944 points. The directions' energies are summed on it by tetrahedra, which have no smearing but converge more slowly with the k-mesh. The density, the spin and orbital moments and the elements' shares have a Gaussian smearing of 0.1 eV. The PAW data and the cutoff, of 627 eV, are the defaults of the DFT code."]}, "run_times": {"this_property": ["r²SCAN single point (14 atoms, 243 k-points, spin-polarised): 45 s on 4 vCPUs (Intel Xeon).", "NumPy and SciPy, dipolar sum over the spin density: 11 s on 4 vCPUs (Intel Xeon).", "r²SCAN single point with force-theorem magnetic anisotropy, continued from the converged state (14 atoms, 243 k-points, 1,944-point k-mesh for the non-self-consistent bands, spin-polarised): 7.7 min on 4 vCPUs (Intel Xeon).", "Together these used 34 vCPU-minutes."]}}